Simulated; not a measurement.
{"formula": "Cr2Pt5Al", "space_group": "Pbam", "property": "relaxed structure and formation energy", "method": {"name": "r²SCAN", "program": "our DFT code", "known_error": "On magnetic metals in our tests, it missed measured formation enthalpies by 0.08 eV per atom and volumes by 2% on average. Its competing phases and elements may have used any of our builds. Put on one zero, their energies agreed within 0.13 meV per atom in nine of ten, but about one magnetic run in fifty ended in another state."}, "notes": ["A learned potential took the relaxation's first steps, and DFT finished it. No distortion of lower symmetry was looked for, except any that an order of spins or orbitals brings, so the crystal may be unstable against one.", "The values with spin–orbit coupling rest on a further run, with no atom moved and the spins started along c. All the others leave it out. In our tests on six compounds, our DFT code and VASP differed by 0.01 eV per atom on average in the coupling's effect on the formation energy.", "The hull is built from a list of measured and predicted phases of these elements, in the same method. Most of those were relaxed by a learned potential and then loosely by DFT, which in a few left the potential's cell as it was.", "In our tests the cohesive energies of 22 transition metals missed by 0.4 eV per atom on average, and a compound carries its elements' errors in proportion.", "The states at the Fermi level are averaged over about 0.1 eV.", "A label such as Pt1 counts that element's sites, in the structure's order.", "The formation energy is relative to antiferromagnetic bcc Cr, fcc Pt and fcc Al.", "Our list of phases has no other structure of this formula, so none was compared.", "r²SCAN puts the magnetic metals Cr, Fe and Co too low in energy beside many of their compounds, so one that has been made can seem unstable, most of all where that element is among its competing phases. In our tests, the formation energies of CoSb, Co₂P, Zr₂Co, HfCo₂, FeGe, FeSi and Cr₃Si lay about 0.1 to 0.2 eV per atom above measured ones, but those of Pt's alloys with Cr or Fe (CrPt₃, FePt, FePt₃ and Fe₃Pt) lay about as far below.", "r²SCAN can give a metal moments that are too large, or that the real one lacks, and can choose the wrong order."], "structure": {"cell": {"a": 5.447, "b": 10.826, "c": 3.984}, "sites": [["Cr", "4g", 0.2067, 0.1351, 0], ["Pt", "2b", 0, 0, 0.5], ["Pt", "4g", 0.2102, 0.3886, 0], ["Pt", "4h", 0.0443, 0.7416, 0.5], ["Al", "2d", 0, 0.5, 0.5]], "relaxed_in": "r²SCAN", "before_relaxation": {"source": "a calculated one from the Alexandria database", "space_group": "Pbam", "cell": {"a": 5.484, "b": 10.908, "c": 3.995}, "sites": [["Cr", "4g", 0.2063, 0.1363, 0], ["Pt", "2b", 0, 0, 0.5], ["Pt", "4g", 0.2109, 0.3891, 0], ["Pt", "4h", 0.0425, 0.7418, 0.5], ["Al", "2d", 0, 0.5, 0.5]]}}, "values": {"formation_energy_eV_per_atom": -0.588, "energy_above_hull_meV_per_atom": 25, "cohesive_energy_eV_per_atom": 5.46, "band_gap_eV": 0.0, "states_at_fermi_level_per_eV_per_atom": 0.62, "unenhanced_sommerfeld_coefficient_mJ_per_K2_per_mol_of_atoms": 1.46, "density_g_per_cm3": 15.64, "volume_Å3_per_atom": 14.68, "magnetic_order": "ferromagnetic", "kind_of_order_is_decided_in_this_method": true, "net_moment_μB_per_formula_unit": 7.12, "formation_energy_with_spin_orbit_eV_per_atom": -0.564, "band_gap_with_spin_orbit_eV": 0.0, "states_at_fermi_level_with_spin_orbit_per_eV_per_atom": 0.63, "dimensions_of_bonding": 3, "is_polar": false, "nearest_neighbours_Å": {"Pt–Al": 2.59, "Cr–Pt": 2.67}, "neighbours": {"Cr": "10 Pt at 2.67 to 2.76 Å and 2 Al at 2.94 Å [cuboctahedron]", "Pt1": "4 Cr at 2.72 Å, 2 Al at 2.72 Å and 6 Pt at 2.81 Å [cuboctahedron]", "Pt2": "2 Al at 2.59 Å, 4 Cr at 2.71 to 2.75 Å and 6 Pt (4 at 2.81 and 2 at 2.88 Å) [cuboctahedron]", "Pt3": "1 Al at 2.63 Å, 4 Cr (2 at 2.67 and 2 at 2.76 Å) and 7 Pt (2 at 2.73, 3 at 2.81 and 2 at 2.88 Å) [cuboctahedron]", "Al": "8 Pt (4 at 2.59, 2 at 2.63 and 2 at 2.72 Å) and 4 Cr at 2.94 Å [cuboctahedron]"}, "shortest_distances_of_other_pairs_Å": {"Cr–Cr": 3.69, "Al–Al": 3.98}, "lowest_mixture_of_other_formulas": [{"formula": "Pt2Al", "space_group": "Pmma", "share_of_atoms": 0.375, "formation_energy_eV_per_atom": -0.906, "structure_is_from": "the Materials Project"}, {"formula": "CrPt2", "space_group": "I4/mmm", "share_of_atoms": 0.375, "formation_energy_eV_per_atom": -0.413, "structure_is_from": "our own calculations"}, {"formula": "CrPt", "space_group": "P4/mmm", "share_of_atoms": 0.25, "formation_energy_eV_per_atom": -0.477, "structure_is_from": "the Materials Project"}], "energy_above_that_mixture_meV_per_atom": 25}, "run_times": {"relaxation_and_ground_state": ["The learned potential PET-OMat, first guess at the structure, which DFT may not use (16 atoms): 9 s on 4 vCPUs (AMD EPYC).", "Our DFT code, r²SCAN single point (16 atoms, 48 k-points, spin-polarised): 27 s on 4 vCPUs (Intel Xeon).", "Our DFT code, r²SCAN single point, 19 runs (spin-polarised): from 9 s (16 atoms, 140 k-points, light settings) to 1.7 min (64 atoms, 40 k-points, light settings) on 16 vCPUs, summing to 9.6 min.", "Our DFT code, r²SCAN relaxation, 2 runs (spin-polarised): 33 s (16 atoms, 180 k-points, 4 steps) and 92 s (32 atoms, 90 k-points, 5 steps) on 16 vCPUs (Intel Xeon).", "Our DFT code, r²SCAN single point with band energies (16 atoms, 378 k-points, bands at 183 k-points, spin-polarised): 54 s on 16 vCPUs (Intel Xeon).", "Our DFT code, r²SCAN single point with density of states (16 atoms, 108 k-points, 864-point k-mesh for the density of states, spin-polarised): 32 s on 16 vCPUs (Intel Xeon).", "Our DFT code, r²SCAN+SOC single point with density of states (16 atoms, 108 k-points, 864-point k-mesh for the density of states): 2.1 min on 16 vCPUs (Intel Xeon).", "Together these used 4.1 vCPU-hours."]}}